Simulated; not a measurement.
{"formula": "RbBi(SO4)2", "space_group": "R-3", "property": "electric field gradients and quadrupole couplings", "method": {"name": "r²SCAN", "program": "dft", "known_error": "In our tests on 74 crystals, 83 quadrupole couplings of various elements lay typically 10% from the measured ones, and within 25% four times in five, though small ones can be far off."}, "notes": ["The gradients are for atoms at rest. Vzz is the tensor's principal value of largest size. A coupling is the size of eQVzz/h, for the isotope's tabulated quadrupole moment Q (Stone, IAEA, INDC(NDS)-0833, 2021, and for Bi arXiv:2503.19488). A site's number counts its element's sites in the structure's order. The gradients are calculated with harder PAW data than usual, which can change the gradients at elements other than Bi by about a tenth.", "Spin–orbit coupling is left out, which can move the gradients at and beside Bi. In our tests it moved some heavy elements' by next to nothing, and Bi's in Bi₂Se₃ by over half.", "The remaining notes are on the crystal's structure and ground state.", "With spin–orbit coupling a gap in r²SCAN is usually too narrow, so it needn't be nearer the real one than the gap without."], "structure": {"cell": {"a": 5.11, "c": 24.616}, "sites": [["Rb", "3a", 0, 0, 0], ["Bi", "3b", 0, 0, 0.5], ["S", "6c", 0, 0, 0.2451], ["O", "6c", 0, 0, 0.3039], ["O", "18f", -0.0076, 0.2703, 0.2237]], "relaxed_in": "r²SCAN", "starting_structure": "a calculated one, made by putting other elements into a structure from the Materials Project or the Crystallography Open Database and relaxing it with the learned potential PET-OMat"}, "values": {"sites": {"Rb": {"Vzz_1e21_V_per_m2": 3.18, "asymmetry": 0.0, "isotope": "87Rb", "quadrupole_coupling_size_MHz": 10.3, "highest_NQR_line_MHz": 5.13}, "Bi": {"Vzz_1e21_V_per_m2": -2.97, "asymmetry": 0.0, "Vzz_axis": "along c", "isotope": "209Bi", "quadrupole_coupling_size_MHz": 30.3, "highest_NQR_line_MHz": 5.05}, "S": {"Vzz_1e21_V_per_m2": -3.2, "asymmetry": 0.0, "isotope": "33S", "quadrupole_coupling_size_MHz": 5.37, "highest_NQR_line_MHz": 2.68}, "O1": {"Vzz_1e21_V_per_m2": 12.5, "asymmetry": 0.0, "isotope": "17O", "quadrupole_coupling_size_MHz": 7.73, "highest_NQR_line_MHz": 2.32}, "O2": {"Vzz_1e21_V_per_m2": 13.8, "asymmetry": 0.23, "isotope": "17O", "quadrupole_coupling_size_MHz": 8.54, "highest_NQR_line_MHz": 2.54}}}, "ground_state": {"method": "r²SCAN", "program": "dft", "energy_above_hull_meV_per_atom": 0, "magnetic_order": "none"}, "notes_on_the_results": {"notes": ["By Löwdin's projections, Bi's p orbital along the axis of Vzz holds 0.45 electrons, and the two across it 0.43 each on average. These counts move charge from anions to cations, so they compare only between sites with like neighbours, and to about 0.03 electron. In our tests an imbalance of under 0.2 electron followed the gradient poorly.", "The remaining notes are on the crystal's structure and ground state.", "Without spin–orbit coupling, a wide gap in r²SCAN of an oxide of Bi is typically within about 10% of the measured edge of absorption."]}, "run_times": {"this_property": ["r²SCAN single point with electric field gradients (12 atoms, 242 k-points, 800 eV cutoff): 54 s on 4 vCPUs (Intel Xeon).", "r²SCAN single point (12 atoms, 242 k-points): 32 s on 4 vCPUs (Intel Xeon).", "Together these used 5.7 vCPU-minutes."]}}